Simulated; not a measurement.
{"formula": "KHF2", "space_group": "I4/mcm", "property": "the optical frequencies, with the atoms that move in each", "method": {"name": "lattice dynamics at Γ, starting from the crystal as relaxed in rev-vdW-DF2", "program": "VASP 6.6.1", "run_in": "rev-vdW-DF2", "as_run": ["VASP calculated the vibrations at Γ from displacements in rev-vdW-DF2, for the relaxed crystal."], "in_general": "The harmonic frequencies at the zone centre of the primitive cell are calculated in the ground state's own method and magnetic order, for a metal or an insulator. They leave out the longitudinal shift, anharmonicity and the rest of the zone, so they can't show that a crystal is stable. Against 15 or more crystals' measurements, r²SCAN's and HSE06's highest frequency was typically 2 or 3% off, more if soft. Our DFT code gives the force constants, or VASP the forces on displaced atoms, from which our own scripts take them. The scripts impose the crystal's symmetry and the acoustic sum rule, and find the modes."}, "notes": ["VASP calculated the vibrations at Γ from displacements in rev-vdW-DF2, for the relaxed crystal."], "values": {"lowest_optical_vibration_at_Γ_in_cm⁻¹": 99, "highest_vibration_at_Γ_without_the_longitudinal_shift_in_cm⁻¹": 1461}, "structure": {"cell": {"a": 5.656, "c": 6.754}, "sites": [["K", "4a", 0, 0, 0.25], ["H", "4d", 0, 0.5, 0], ["F", "8h", 0.1439, 0.6439, 0]], "relaxed_in": "rev-vdW-DF2", "starting_structure": "a measured one from the Crystallography Open Database"}, "notes_on_the_results": {"notes": ["Optical vibrations at Γ in cm⁻¹, each with the element that has the largest share of its kinetic energy: 99 (×2, 56% K), 119 (97% F), 137 (×2, 65% F), 148 (64% K), 150 (100% F), 151 (×2, 56% F), 158 (50% K), 186 (×2, 82% F), 206 (64% F), 616 (100% F), 625 (100% F), 1188 (×2, 98% H), 1191 (98% H), 1242 (97% H), 1461 (×2, 98% H). In a polar crystal these are the transverse frequencies.", "Each element's frequency in cm⁻¹, if one of its atoms moved in every primitive cell, all in step, with the other atoms held, as a root mean square over sites and directions: K 128, H 1279 and F 317. The root mean square of all the frequencies at Γ, with the three acoustic ones as zero, is 681 cm⁻¹."]}, "run_times": {"this_calculation": ["VASP, rev-vdW-DF2 forces in one displaced cell for Γ phonons, 7 runs (8 atoms, 5×5×5 k-mesh): 47 to 88 s each on 16 vCPUs, summing to 6.8 min."]}}